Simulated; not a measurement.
{"formula": "TmP5O14", "space_group": "C2/c", "property": "orbital make-up of the electronic states", "method": {"name": "r²SCAN, with Löwdin's projections of the states", "program": "our DFT code", "known_error": "In our tests on 61 crystals, our DFT code and VASP agreed within 0.05 eV on a centre and 1 point on a share nine times in ten, but another choice of orbitals often changes a share by 10 to 60% of itself, and typically moves a centre by 0.1 eV, or by 0.3 for an early metal's d and 0.7 for a metal's p."}, "notes": ["Our DFT code projects the states on free atoms' orbitals, made orthogonal by Löwdin's method, and our own script averages over energy, so counts and shares are approximate.", "A shell's centre is the mean energy of the middle 80% of its filled states, over all its element's atoms, and its marks are the means around their 10% and 90% points. Its count includes its share of the bonds, so a formally empty shell has one too.", "Energies are from the valence-band top, and states are counted down to −12 eV. A shell may have gaps between its marks, so its centre is a mean and needn't be a level. Weight in a distant band can pull a mark far out, and the centre too.", "The shares of the highest filled and the lowest empty state are means over any states that are degenerate with them. Those within 0.3 eV can differ, since a flatter band nearby can outweigh that state.", "The d shell of Tm is wide enough to take in part of the neighbours' states, so its weight in the filled states can be too high.", "The remaining notes are on the crystal's structure and ground state.", "Tm is calculated as trivalent, with its 4f electrons held in the core, so their moment and levels are left out. Its PAW file is pslibrary's, regenerated with an added f projector that was set by agreement with VASP.", "Tm's empty 4f level may really lie below the conduction band, and narrow the gap.", "The gap in r²SCAN is usually too narrow, unless a real 4f level lies inside it."], "caution": "Some of these results are doubtful; see the notes after them.", "values": {"filled_shells": {"Tm 5d": {"electrons_per_atom": 1.1, "centre_eV": -3.77, "lower_mark_eV": -5.8, "upper_mark_eV": -1.4}, "P 3p": {"electrons_per_atom": 1.1, "centre_eV": -5.94, "lower_mark_eV": -10.2, "upper_mark_eV": -1.7}, "O 2p": {"electrons_per_atom": 4.9, "centre_eV": -3.09, "lower_mark_eV": -7.5, "upper_mark_eV": -0.6}}, "shares_within_0.3_eV_of_the_valence_band_top_percent": {"O 2p": 96, "P 3p": 1, "the rest": 2}, "shares_within_0.3_eV_of_the_conduction_band_bottom_percent": {"O 2p": 7, "P 3p": 3, "the rest": 89}, "shares_of_the_highest_filled_state_percent": {"O 2p": 97, "P 3p": 1, "the rest": 2}, "shares_of_the_lowest_empty_state_percent": {"O 2p": 6, "P 3p": 2, "the rest": 92}}, "structure": {"cell": {"a": 12.845, "b": 12.723, "c": 12.356, "beta": 91.36}, "sites": [["Tm", "4e", 0, 0.0189, 0.25], ["Tm", "4e", 0, 0.4683, 0.25], ["P", "8f", 0.0241, 0.3505, 0.534], ["P", "8f", 0.1448, 0.0341, 0.9992], ["P", "8f", 0.1495, 0.1686, 0.6031], ["P", "8f", 0.1747, 0.2474, 0.2607], ["P", "8f", 0.1829, 0.3645, 0.8905], ["O", "8f", 0.0245, 0.4007, 0.427], ["O", "8f", 0.0598, 0.4049, 0.6344], ["O", "8f", 0.0769, 0.0653, 0.089], ["O", "8f", 0.0862, 0.2411, 0.5227], ["O", "8f", 0.0904, 0.1281, 0.6937], ["O", "8f", 0.0917, 0.3025, 0.9433], ["O", "8f", 0.1098, 0.0391, 0.8855], ["O", "8f", 0.1132, 0.1533, 0.2859], ["O", "8f", 0.1249, 0.3481, 0.2315], ["O", "8f", 0.153, 0.4536, 0.8216], ["O", "8f", 0.193, 0.0826, 0.5253], ["O", "8f", 0.244, 0.2744, 0.8348], ["O", "8f", 0.2462, 0.237, 0.6357], ["O", "8f", 0.2497, 0.3971, 0.9933]], "relaxed_in": "r²SCAN", "starting_structure": "a measured one from the Crystallography Open Database"}, "ground_state": {"method": "r²SCAN", "program": "our DFT code", "energy_above_hull_meV_per_atom": 0, "magnetic_order_without_4f_moments": "none"}, "notes_on_the_results": {"notes": ["What a shell has below the lowest energy that is counted, as in the 2s bands of N, O and F, is left out, so its count can be short. That limit may run through a band here, so the marks and centres of P 3p may depend on it.", "The rest of the states lies in shells that aren't named, such as most elements' outer s, or in no orbital, as between the atoms. At the conduction-band bottom it is so large that the named shells are a poor description. Most metals' empty p shells aren't projected on, so their neighbours' counts and shares take in part of that weight.", "The remaining notes are on the crystal's structure and ground state.", "Learned potentials relaxed some other structures of this formula and put them higher, and DFT didn't calculate them, so one may still be lower."]}, "run_times": {"this_property": ["Our DFT code, r²SCAN single point with density of states (80 atoms, 3×3×3 k-mesh, 180-point k-mesh for the density of states): 4.5 min on 16 vCPUs (AMD EPYC)."]}}